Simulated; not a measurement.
{"film": "amorphous La₂O₃", "guest": "Sr", "method": "Plane-wave PAW r²SCAN, at Γ and 330 eV, with one added atom in a few amorphous cells. The cells were quenched by a learned potential, or built by bond switching with an assumed chemistry and annealed by one, and then relaxed by DFT.", "no_result": "During the searches the film partly crystallised in every cell, so there is no value for the glass.", "run_times": ["a relaxation of the film alone, in r²SCAN at the searches' cutoff, in the DFT code, 3 runs (105 atoms): 26 to 47 s each on 4 vCPUs (AMD EPYC).", "relaxations with a learned potential, and not DFT, 18 runs (106 atoms): 4 to 23 s each on one shared H100.", "relaxations at each charge, in r²SCAN at the searches' cutoff, in the DFT code, 3 runs (106 atoms): 1,645 to 2,804 s each on 8 vCPUs (AMD EPYC 9755).", "further relaxations at one charge, in r²SCAN at the searches' cutoff, in the DFT code, 3 runs (106 atoms): 1,671 to 4,096 s each on 8 vCPUs (Intel Xeon).", "a stretch of the search for hops, in r²SCAN at the searches' cutoff, in the DFT code, 13 runs (106 atoms): 3,523 to 12,258 s each on 16 vCPUs (AMD EPYC, AMD EPYC 9755, Intel Xeon, Intel Xeon 6975P-C, Intel Xeon Platinum 8488C).", "searches for saddles and their ends with a learned potential, and not DFT, 6 runs (106 atoms): 566 to 1,017 s each on one shared H100.", "saddles from proposed paths, in r²SCAN at the searches' cutoff, in the DFT code, 3 runs (106 atoms): 6,120 to 16,243 s each on 8 vCPUs (AMD EPYC, AMD EPYC 9755, Intel Xeon).", "a stretch of the search for hops, in r²SCAN at the searches' cutoff, in the DFT code, 3 runs (106 atoms): 349 to 1,244 s each on one H100.", "relaxations at each charge, in r²SCAN at the searches' cutoff, in the DFT code, 6 runs (106 atoms): 1 to 270 s each on 4 vCPUs (AMD EPYC 9755).", "single points in r²SCAN, with the search for lower states, in the DFT code, 16 runs (105 to 106 atoms): 89 to 682 s each on 8 vCPUs (AMD EPYC 9755, Intel Xeon 6975P-C).", "single points in r²SCAN, then r²SCAN+rVV10, then PBEsol, with the search for lower states, in the DFT code, 10 runs (105 to 106 atoms): 83 to 203 s each on 8 vCPUs (AMD EPYC, AMD EPYC 9755, Intel Xeon 6975P-C).", "single points in HSE06, then DD-PBE0, with the search for lower states, in the DFT code, 7 runs (106 atoms): 16 to 30 s each on one H100.", "single points in HSE06, then DD-PBE0, with the search for lower states, in the DFT code, 3 runs (105 atoms): 14 to 15 s each on one H200.", "relaxations of the film with the guest taken out, in r²SCAN at the searches' cutoff, in the DFT code, 7 runs (105 atoms): 146 to 1,290 s each on 4 vCPUs (AMD EPYC 9755).", "bands that could complete a lower chain, in r²SCAN at the searches' cutoff, in the DFT code (106 atoms): 29 s on one H100.", "the free atom in r²SCAN, in the DFT code (1 atoms): 42 s on 8 vCPUs (AMD EPYC).", "the free atom in r²SCAN+rVV10, in the DFT code (1 atoms): 44 s on 8 vCPUs (AMD EPYC).", "the free atom in PBEsol, in the DFT code (1 atoms): 8 s on 8 vCPUs (AMD EPYC).", "the free atom in HSE06, in the DFT code (1 atoms): 36 s on 8 vCPUs (AMD EPYC).", "the free atom in DD-PBE0, in the DFT code (1 atoms): 47 s on 8 vCPUs (AMD EPYC).", "the guest's own crystal, relaxed in r²SCAN, in the DFT code (1 atoms): 41 s on 8 vCPUs (AMD EPYC).", "the guest's own crystal, relaxed in r²SCAN+rVV10, in the DFT code (1 atoms): 44 s on 8 vCPUs (AMD EPYC).", "the guest's own crystal, relaxed in PBEsol, in the DFT code (1 atoms): 12 s on 8 vCPUs (AMD EPYC)."]}